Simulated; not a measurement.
{"formula": "Hf6AgAs2", "space_group": "P-62m", "property": "relaxed structure and formation energy", "method": {"name": "r²SCAN", "program": "dft", "known_error": "On compounds other than oxides and halides in our tests, it missed measured formation enthalpies by 0.06 eV per atom and volumes by 1.6% on average. Its competing phases and elements may have used any of our builds. Put on one zero, their energies agreed within 0.13 meV per atom in nine of ten, but about one magnetic run in fifty ended in another state."}, "notes": ["The values with spin–orbit coupling rest on a further run, with no atom moved. All the others leave it out.", "The hull is built from a list of measured and predicted phases of these elements, in the same method. Most of those were relaxed by a learned potential and then loosely by DFT, which in a few left the potential's cell as it was.", "In our tests the cohesive energies of 22 transition metals missed by 0.4 eV per atom on average, and a compound carries its elements' errors in proportion.", "The states at the Fermi level are averaged over about 0.1 eV.", "A label such as Hf1 counts that element's sites, in the structure's order.", "The formation energy is relative to hcp Hf, fcc Ag and black As (not its usual form).", "Our list of phases has no other structure of this formula, so none was compared."], "values": {"formation_energy_eV_per_atom": -0.511, "energy_above_hull_meV_per_atom": 134, "cohesive_energy_eV_per_atom": 5.71, "band_gap_eV": 0.0, "states_at_fermi_level_per_eV_per_atom": 0.63, "unenhanced_sommerfeld_coefficient_mJ_per_K2_per_mol_of_atoms": 1.49, "density_g_per_cm3": 12.46, "volume_Å3_per_atom": 19.67, "magnetic_order": "none", "formation_energy_with_spin_orbit_eV_per_atom": -0.513, "band_gap_with_spin_orbit_eV": 0.0, "states_at_fermi_level_with_spin_orbit_per_eV_per_atom": 0.63, "dimensions_of_bonding": 3, "is_polar": false, "nearest_neighbours_Å": {"Hf–Ag": 2.69, "Hf–As": 2.79}, "neighbours": {"Hf1": "4 As at 2.91 Å, 8 Hf (2 at 3.05, 4 at 3.26 and 2 at 3.67 Å) and 1 Ag at 3.07 Å", "Hf2": "2 Ag at 2.69 Å, 2 As at 2.79 Å and 10 Hf at 3.05 to 3.67 Å", "Ag": "9 Hf (6 at 2.69 and 3 at 3.07 Å)", "As": "9 Hf (3 at 2.79 and 6 at 2.91 Å)"}, "shortest_distances_of_other_pairs_Å": {"Ag–Ag": 3.67}, "lowest_mixture_of_other_formulas": [{"formula": "Hf3As", "space_group": "C2/c", "share_of_atoms": 0.444, "formation_energy_eV_per_atom": -0.719, "structure_is_from": "the Materials Project"}, {"formula": "Hf2As", "space_group": "Pnnm", "share_of_atoms": 0.333, "formation_energy_eV_per_atom": -0.904, "structure_is_from": "the Materials Project"}, {"formula": "HfAg", "space_group": "P4/nmm", "share_of_atoms": 0.222, "formation_energy_eV_per_atom": -0.11, "structure_is_from": "the Materials Project"}], "energy_above_that_mixture_meV_per_atom": 134}, "structure": {"cell": {"a": 7.465, "c": 3.668}, "sites": [["Hf", "3f", 0.4109, 0, 0], ["Hf", "3g", 0.7371, 0, 0.5], ["Ag", "1a", 0, 0, 0], ["As", "2d", "1/3", "2/3", 0.5]], "relaxed_in": "r²SCAN", "before_relaxation": {"source": "a guess, made by putting other elements into a known structure and scaling its cell", "space_group": "P-62m", "cell": {"a": 7.501, "c": 3.646}, "sites": [["Hf", "3f", 0.3948, 0, 0], ["Hf", "3g", 0.7628, 0, 0.5], ["Ag", "1a", 0, 0, 0], ["As", "2d", "1/3", "2/3", 0.5]]}}, "notes_on_the_results": {"notes": ["DFT reaches this structure both by itself and after a learned potential has taken the relaxation's first steps. No distortion of lower symmetry was looked for, except any that an order of spins or orbitals brings, so the crystal may be unstable against one.", "Through its 4 As, Hf1 shares edges with 8 Hf, and corners with 16 Hf (Hf–As–Hf 70 to 141°). Through its 2 As, Hf2 shares edges with 2 Hf, and corners with 12 Hf (Hf–As–Hf 70 to 141°). That count leaves out Ag.", "No lower state came from starting with parallel or opposed spins."]}, "run_times": {"relaxation_and_ground_state": ["The learned potential PET-MAD, first guess at the structure, which DFT may not use (9 atoms): 11 s on 4 vCPUs (AMD EPYC).", "r²SCAN single point, 11 runs (9 atoms): from 24 s (250 k-points, light settings) to 79 s (250 k-points, spin-polarised, light settings) on 4 vCPUs (Intel Xeon), summing to 8.7 min.", "r²SCAN single point, 2 runs (18 atoms, spin-polarised, light settings): 18 s (5×5×5 k-mesh) and 1.8 min (180 k-points) on 16 vCPUs.", "r²SCAN relaxation, 2 runs (9 atoms): 56 s (250 k-points, 5 steps) and 59 s (128 k-points, 7 steps) on 4 vCPUs (Intel Xeon).", "r²SCAN single point with band energies (9 atoms, 297 k-points, bands at 132 k-points): 22 s on 16 vCPUs (Intel Xeon).", "r²SCAN single point with density of states (9 atoms, 128 k-points, 1,024-point k-mesh for the density of states): 46 s on 4 vCPUs (Intel Xeon).", "r²SCAN+SOC single point with density of states (9 atoms, 128 k-points, 1,024-point k-mesh for the density of states): 23 s on 16 vCPUs (AMD EPYC).", "Together these used 92 vCPU-minutes."]}}